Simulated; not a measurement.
{"formula": "HfZn2Sn", "space_group": "P4/mmm", "property": "electron–phonon coupling and superconductivity", "method": {"name": "An attempt at harmonic phonons and their coupling to the electrons by linear response in PBEsol, with spin–orbit coupling, and then at the isotropic Eliashberg equations, with an assumed μ* of 0.13, the conventional value (arXiv:cond-mat/9604124), which we take at the phonons' root mean square energy", "program": "dft"}, "notes": ["The second relaxation has no spin–orbit coupling.", "It's in PBEsol since we don't run r²SCAN's linear response with spin–orbit coupling.", "The remaining notes are on the crystal's structure and ground state.", "r²SCAN puts grey tin, the reference for Sn, about 0.1 eV per atom too far below white tin, the metal (against the real difference in Mehl et al., arXiv:2010.07168). So a metal's formation energy can be about 0.1 eV too high for each Sn atom, as our fit to measured intermetallics also finds, with a wide scatter. That changes its energy above the hull only where elemental Sn is a competing phase."], "caution": "Some of these results are doubtful; see the notes after them.", "structure": {"cell": {"a": 4.155, "c": 4.122}, "sites": [["Hf", "1a", 0, 0, 0], ["Zn", "2e", 0, 0.5, 0.5], ["Sn", "1c", 0.5, 0.5, 0]], "relaxed_in": "r²SCAN", "starting_structure": "a calculated one from the Alexandria database"}, "values": {"electron_phonon_coupling_lambda": null, "superconducting_temperature_K": null}, "ground_state": {"method": "r²SCAN", "program": "dft", "energy_above_hull_meV_per_atom": 13, "magnetic_order": "none"}, "notes_on_the_results": {"notes": ["No value is given. Its phonons are real at the calculated wavevectors but come out imaginary between them, as they do in a crystal that is nearly unstable, or on a mesh that is too coarse. One such is 1.7i meV, which may be a real instability or the interpolation's fault. There were 4 runs, in which the phonons' mesh, the k-points and the Fermi surface's mesh stood for supercells of the following widths. At 12, 37 and 82 Å, some phonons came out imaginary between the calculated wavevectors, and λ was 0.33. At 15, 30 and 119 Å, some phonons came out imaginary between the calculated wavevectors. At 17, 35 and 93 Å, some phonons came out imaginary between the calculated wavevectors, and λ was 0.32. At 20, 41 and 98 Å, some phonons came out imaginary between the calculated wavevectors. No larger mesh was tried, by our limits on a calculation's memory and time. The last run that gave numbers is the one at 17, 35 and 93 Å.", "The run's numbers follow all the same. They may be far off.", "The DFT code relaxed the crystal again in PBEsol, where its volume is 1.9% smaller. Linear response gave its harmonic phonons and their coupling to the electrons, with spin–orbit coupling, on a mesh that stands for a supercell 17 Å wide. The electrons' smearing of 0.4 eV, with which the phonons were calculated, can hide a weak charge-density wave. For the sums over the Fermi surface, the phonons and their coupling were interpolated onto a much denser mesh.", "Coupling: λ = 0.32, with 0.33 states per eV per atom at PBEsol's Fermi level. The phonons that couple have a logarithmic mean of 12.8 meV and a root mean square of 14.9 meV, so λ⟨ω²⟩ = 72 meV². That product goes inversely as the mass of the atoms that move, so it weighs light atoms most, and compares the strength of scattering only between crystals of like masses. The highest phonon is 26.2 meV.", "Phonons under 13.4 meV give half of λ. By wavevector, the 43% of the zone that couples most strongly gives half. The three lowest of the 12 branches give 41%. By the atoms that move, Hf gives 0.10, Zn gives 0.14 and Sn gives 0.08.", "Transition: the isotropic Eliashberg equations give none down to 0.1 K with an assumed repulsion of μ* = 0.13, and 0.13 K with 0.10.", "The coupling makes the electrons 1 + λ = 1.32 times as heavy, and with that their heat capacity over the temperature is γ = 4.11 mJ/(mol K²) per formula unit. The bands alone give a plasma energy of E = 5.7 eV and a Fermi speed of v = 0.81 × 10⁶ m/s, in the mean over directions. With no isotropic transition, no gap, penetration depth or coherence length is given.", "With an eighth of the points on the mesh for the Fermi surface, λ comes out within 1%. The full mesh's density of states is within 3% of the converged one. These numbers are from the run at 17, 35 and 93 Å. At q = (0.5, 0, 0), q = (0.5, 0, 0.5) and q = (0.5, 0.5, 0) in the reciprocal axes of the cell that is given, where a distortion would double the primitive cell, the phonons are merely interpolated, so an instability there could be missed. The usual correction of the interpolated phonons, from a finer mesh of k-points, couldn't be had, so they are interpolated plainly, which can put λ a fifth or more off."], "on_the_method": {"known_error": "In our tests on 11 heavy superconductors it gave 0.4 to 3.4 times the measured transition temperatures, and typically 0.8 times. Those runs had passed the checks that this one failed."}}, "run_times": {"this_property": ["PBEsol single point (4 atoms, 128 k-points): 5 s on 4 vCPUs (Intel Xeon).", "PBEsol relaxation, 2 runs (4 atoms): 12 s (588 k-points, 5 steps) and 26 s (2,816 k-points, 6 steps) on 4 vCPUs (Intel Xeon).", "PBEsol+SOC DFPT electron–phonon coupling with its ground state, Boltzmann resistivity and Eliashberg equations, 2 runs (4 atoms): 9.0 min (9×9×9 k-mesh, 3×3×3 q-mesh, 20×20×20 fine k- and q-mesh) and 16 min (432 k-points, 54-point q-mesh, 8,192-point fine k- and q-mesh) on 60 vCPUs (Intel Xeon).", "PBEsol+SOC DFPT electron–phonon coupling with its ground state, Boltzmann resistivity and Eliashberg equations, completed despite an imaginary phonon, 2 runs (4 atoms): 26 min (288 k-points, 36-point q-mesh, 18,432-point fine k- and q-mesh) and 51 min (10×10×10 k-mesh, 5×5×5 q-mesh, 24×24×24 fine k- and q-mesh) on 60 vCPUs (Intel Xeon).", "Together these used 102 vCPU-hours."]}}